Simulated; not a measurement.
{"formula": "Ag2CdO4", "space_group": "I4_1/a", "property": "point defect", "of": {"defect": "Y on Cd's site"}, "method": {"name": "r²SCAN supercell at one k-point, searched from several starting structures in PBEsol, corrected for its size, and set against HSE06's band edges", "program": "VASP 6.6.1, with our DFT code for the band edges and the permittivity, and pydefect 0.10.1 for the correction", "known_error": "Twenty donors' levels were 0.15 eV from measured ones on average, but the seven deeper than 0.1 eV were 0.4 off and the worst 1.4; formation energies were 0.5 eV off for Schottky and Frenkel pairs, nearly all in halides, and a like calculation of neutral oxygen vacancies was 0.8 eV off."}, "notes": ["Charges from +1 to −1 were calculated, in a supercell of 70 atoms whose images lie 10.0 Å apart. There, at one mean-value k-point, away from Γ, VASP relaxed ten defect structures with PBEsol, and then, with r²SCAN, the best at each charge that the defect held. A relaxation stops, often at its first step in the second functional, once it is predicted to gain under 4 meV more in the first or 8 meV in the second, and that gain is counted. One that runs out of steps may have up to 50 meV left. The size correction (after Kumagai and Oba) uses a static permittivity of 11.9 to 16.8 by axis.", "The remaining notes are on the crystal's structure and ground state.", "The gap of an oxide of Zn, Cd, In or tetravalent Sn in r²SCAN is often half the real one."], "caution": "Some of these results are doubtful; see the notes after them.", "structure": {"origin_choice": 2, "cell": {"a": 5.874, "c": 10.033}, "sites": [["Ag", "8c", 0, 0, 0], ["Cd", "4b", 0, 0.25, 0.625], ["O", "16f", 0.1541, 0.0503, 0.8245]], "relaxed_in": "r²SCAN", "starting_structure": "a guess, made by putting other elements into another crystal's structure, and relaxing or resizing it with learned potentials"}, "values": {"host_band_gap_eV": 2.15, "stable_charges": [1, 0], "further_charges_may_be_stable": true, "transition_levels": [{"charges": "+1/0", "above_valence_band_eV": null, "below_conduction_band_eV": null}], "formation_energy_with_fermi_level_at_valence_band_top_eV": {"+1": -1.96, "0": null}, "formation_energy_with_fermi_level_in_mid_gap_eV": -0.88, "growth_for_these_energies": {"chemical_potentials_from_elements_at_0_K_eV": {"Y": -9.64, "Cd": -2.38}, "in_equilibrium_with": ["solid AgO from the Materials Project", "solid CdO from the Materials Project", "solid YAg₂O₄ (structure by analogy)"]}, "unpaired_electrons": {"+1": 0, "0": 1}}, "ground_state": {"method": "r²SCAN", "program": "our DFT code", "energy_above_hull_meV_per_atom": 0, "magnetic_order": "none"}, "notes_on_the_results": {"notes": ["Aligned by the mean electrostatic potential, HSE06's valence-band top lies 0.87 eV below r²SCAN's, and its conduction-band bottom 0.21 eV above r²SCAN's, whose gap is 1.08 eV with the supercell's settings. Unless it is said below, a deep level stays put while those edges move, so its depth changes by that edge's shift.", "It isn't known whether the defect can turn negative.", "At a charge of +1, it has 8 O at 2.36 to 2.44 Å, where Cd had 8 O at 2.40 to 2.49 Å. At a charge of 0 the defect has the localised electron. 28% of its orbital is on one Ag, with 38% in all on four O nearby. The Ag's 4 bonds to O, of 2.01 Å, lengthen by 0.09 Å.", "By these energies the crystal can't form from O₂ at 1000 K and 1 bar (−1.10 eV for O), so the growth that needs the least of that gas is taken, whether or not it is the best.", "The following capture's numbers are only for information, and aren't settled, since the energy of one of its two charges isn't. At a charge of 0 the defect can capture a hole from the valence-band top, which frees 1.99 eV. The atoms then move, by 1.4 amu^½ Å in mass-weighted distance, and give 0.32 eV to phonons, so the emission peaks at 1.67 eV. Of that relaxation, 0.07 eV is the correction for the cell's size, mostly for the ions' polarisation beyond it. The motion and its forces are only those within the cell. By the forces that set off that motion, the phonons' mean energy is 50 meV, and so the Huang–Rhys factor is 6.4. That makes the band 0.30 eV wide at half its height in the cold, and 0.35 eV at 300 K. The two states' parabolas cross 2.1 eV up, which is the classical barrier to capture without light. Any error in HSE06's gap passes into these energies.", "At a charge of −1 the extra electrons spread widely from each of the search's usual starting structures that settled in PBEsol, whose conduction band lies too low. So four distorted starting structures were relaxed again at a k-point where that band lies 0.27 eV higher. None gave a settled structure with those electrons localised in the gap. A DX centre isn't ruled out.", "At a charge of 0 the electron is loosely trapped. In our tests such ones came out up to 1.1 eV deeper than in HSE06, so that charge's energy and levels aren't settled.", "These numbers aren't settled, and are only for information. With the Fermi level at the valence-band top, the formation energy came out at 0.03 eV at a charge of 0. A localised carrier's energy is from an orbital of the distorted cell without it, and moves with its band edge from r²SCAN to HSE06. Counted from the valence-band top, the runs put the level (+1/0) at 1.99 eV.", "With the Fermi level less than 1.96 eV above the valence-band top its energy is below zero, so it would form until it had pushed the Fermi level back.", "Only the nearest neighbours are listed, so longer bonds may be left out. Where Y has a partly filled d shell, its levels are less sure, since r²SCAN misplaces such a shell."]}, "run_times": {"this_property": ["Our DFT code, r²SCAN single point (14 atoms, 4×4×4 k-mesh): 5 s on 4 vCPUs (AMD EPYC).", "Our DFT code, HSE06 single point with band energies (14 atoms, 5×5×5 k-mesh, bands at 2 k-points): 81 s on 16 vCPUs (AMD EPYC).", "Our DFT code, r²SCAN single point with band energies (14 atoms, 5×5×5 k-mesh, bands at 4 k-points): 9 s on 4 vCPUs (AMD EPYC).", "Our DFT code, r²SCAN DFPT Γ-point phonons, permittivity and Born charges with their ground state (14 atoms, 128 k-points, further k-points of its own for the field's response): 59 s on 16 vCPUs (AMD EPYC).", "pydefect, finite-size charge corrections, 14 runs: 2 to 4 s each on 4 vCPUs, summing to 40 s.", "Its runs, timed or not, include those on the perfect crystal, and any on an element, but not those behind its hull of competing phases."]}}